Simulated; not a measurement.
{"material": "amorphous SiO₂/largely crystalline HfO₂ with an oxide layer of 75% Pa and 25% In", "family": "dipole layers between amorphous silica and largely crystalline hafnia", "design": {"dopant": "In", "codopant": "Pa", "share": 75}, "added_cations_1e14_per_cm2": {"In": 1.81, "Pa": 5.44}, "method": "Learned potentials made this structure. NEP89 quenched the two films, and PET-MAD relaxed them, and then, with every mass set to 25 u, melted the middle of the stack at 5000 K, held it at 3200 K for 4.5 ps, cooled it to 1400 K in 9 ps and then to 100 K, and relaxed it. r²SCAN at 500 eV (PAW, Γ point, dipole correction) then relaxed it for up to 12 steps, towards 0.12 eV/Å. Atoms tagged 0 stayed where the potentials put them, and those tagged 2 moved as one body. The undoped stacks' and crystalline oxides' values were calculated beforehand in the DFT code, with the same PAW files. A threshold shift is the vacuum step of a blank, which is the same stack with a layer of HfO₂, less this stack's.", "check_against_measurements": "This method missed its check: for six elements, differences between mean shifts were 0.32 V off, where 0.25 was allowed and predicting no change gives 0.44. That supports a large change's direction, and not its size. The other quantities are unchecked. No measured shift was compared for In. No measured shift was compared for Pa.", "limits": "There is no silicon channel, gate metal or fixed charge, and the layer was put at the interface by hand. The potentials have no explicit long-range electrostatics. PET-MAD's energies favour large dipoles more than r²SCAN's do, so it probably exaggerates differences between layers. The slab's free faces can set its gap. The melt's height is fixed by an assumed volume for each oxide, which the added thickness mostly repeats.", "note": "This is one small glass. Its step scatters from glass to glass by 0.6 to 1.2 V, depending on the layer, so only the mean of many is a prediction. A state's shares are as the DFT code divides it among the atoms, and another division would give other shares.", "zero_of_the_shifts": "The blank only adds HfO₂ to HfO₂, which should shift nothing, yet its vacuum step lies 0.26 ± 0.05 V from that of the stack with no layer, for an unknown cause. So the zero of these shifts is unsure by about that much, and those from the blank were mostly more negative than the measured ones. This layer's mean shift is negative from the blank and positive from the stack with no layer, so the calculation doesn't show which way it moves a threshold.", "threshold_shift_of_all_cells_V": {"mean": -0.176, "standard_error": 0.06, "cells": 127, "mean_from_the_stack_with_no_layer": 0.085}, "r2SCAN": {"vacuum_step_hafnia_less_silica_eV": -0.588, "slab_gap_eV": 2.539, "highest_filled_state_shares": {"O": 0.95, "Si": 0.0, "Hf": 0.05, "Pa": 0.0, "In": 0.0}, "lowest_empty_state_shares": {"O": 0.11, "Si": 0.0, "Hf": 0.0, "Pa": 0.89, "In": 0.0}, "threshold_shift_V": -1.039, "largest_force_left_eV_per_angstrom": 0.112, "dopants": {"In": {"effective_coordination_number": 4.84, "oxygen_bond_angstrom": 2.124, "share_of_its_oxygens_on_Si": 0.44, "share_of_its_oxygens_on_Hf": 0.44}, "Pa": {"effective_coordination_number": 5.82, "oxygen_bond_angstrom": 2.215, "share_of_its_oxygens_on_Si": 0.25, "share_of_its_oxygens_on_Hf": 0.64}}, "Si_O_Si_bridges": 42, "oxygens_on_one_Si": 12, "O_O_bonds": 0}, "structure_from_the_learned_potentials": {"cell_angstrom": [10.5, 10.5, 30.0], "elements": "O O O Si O Si Si Si O O O O O O Si O Si Si O O O O O O Si O Si O O Si Si Si O Si O O O Si Si O O O O O O O O Si O O O Si O Si O O O O O O Si O Si O Si O Si O Si O Si O O O O O O O Hf O O O O O O Hf Hf Hf O Hf O Hf O O Hf O O O O O O O O O O Hf O O Hf O O O O Hf O Hf Hf O O O O Hf O Hf O O Hf O O O Hf Hf O O Hf Hf Hf Hf O Hf Hf O O Hf Pa O O In O O Pa O Pa O O O Pa O O O O O O O O O O Pa In Pa", "tags": "10100011111111100111100011000101010111110011101110101110000000100111000011211211212212221111122212121121122211221111222221211221111121222221222111111111111111111111111111", "positions_angstrom": [[5.758, 7.546, 11.515], [4.009, 0.845, 5.915], [8.609, 8.123, 15.077], [4.506, 9.771, 6.03], [3.148, 3.468, 6.382], [2.521, 4.906, 6.979], [3.523, 4.974, 9.919], [9.086, 2.948, 9.446], [4.794, 9.886, 12.366], [9.712, 4.949, 11.518], [1.211, 8.868, 18.74], [10.138, 9.178, 12.446], [2.723, 5.981, 10.837], [8.609, 7.134, 12.327], [2.12, 10.135, 15.608], [4.399, 2.02, 8.275], [7.486, 9.611, 6.221], [4.152, 2.173, 9.889], [3.532, 0.79, 10.449], [5.446, 2.554, 10.798], [7.419, 9.492, 12.155], [7.993, 0.663, 6.08], [10.472, 0.589, 6.465], [8.596, 8.468, 5.807], [5.945, 9.175, 11.528], [7.576, 6.105, 10.198], [9.773, 7.464, 6.363], [3.448, 8.718, 5.319], [9.188, 4.302, 8.492], [3.463, 0.247, 11.979], [3.411, 1.947, 6.978], [8.313, 5.71, 11.583], [0.634, 7.739, 5.474], [0.208, 8.638, 17.54], [2.069, 1.305, 7.636], [2.208, 9.73, 12.026], [1.335, 7.358, 12.906], [8.742, 8.671, 11.762], [10.428, 3.516, 11.93], [7.844, 2.995, 10.489], [2.666, 6.396, 6.271], [0.243, 10.16, 8.86], [8.913, 8.715, 10.145], [0.943, 9.07, 16.111], [1.379, 3.761, 12.495], [9.349, 5.873, 6.29], [5.898, 9.751, 10.005], [1.102, 8.602, 11.879], [0.885, 8.115, 10.348], [8.902, 1.745, 8.358], [3.156, 3.414, 10.172], [9.834, 4.478, 7.004], [5.126, 5.201, 10.257], [6.693, 3.164, 11.62], [10.336, 2.721, 10.483], [1.863, 9.152, 7.159], [10.144, 7.732, 7.94], [6.03, 9.548, 5.448], [9.42, 3.087, 6.199], [0.948, 4.583, 7.153], [9.185, 1.55, 6.758], [3.348, 5.159, 8.336], [6.007, 6.539, 10.245], [7.209, 9.273, 7.784], [2.166, 7.961, 6.045], [6.548, 2.55, 13.121], [10.29, 8.657, 9.267], [7.19, 4.701, 12.282], [1.078, 0.036, 7.52], [4.611, 9.432, 7.628], [5.838, 8.989, 8.582], [5.655, 7.423, 8.971], [5.095, 1.031, 15.318], [8.552, 1.961, 15.348], [1.617, 4.265, 24.629], [5.201, 2.844, 18.99], [5.767, 7.645, 20.908], [4.056, 0.756, 24.679], [4.985, 9.833, 16.525], [0.474, 4.187, 21.061], [1.652, 2.518, 22.672], [1.336, 0.568, 14.557], [1.616, 0.765, 24.625], [6.869, 7.759, 24.63], [1.893, 3.201, 15.344], [5.494, 4.259, 23.156], [0.246, 4.261, 23.153], [8.162, 6.008, 24.253], [2.053, 3.13, 18.638], [8.958, 4.636, 18.315], [5.711, 7.925, 15.815], [5.628, 4.21, 17.486], [0.582, 7.851, 21.044], [4.059, 4.258, 24.68], [5.494, 0.757, 23.157], [9.307, 0.76, 24.681], [0.426, 5.33, 18.669], [1.654, 9.509, 22.671], [7.734, 5.631, 16.838], [9.31, 4.26, 24.679], [9.272, 9.31, 17.878], [8.39, 6.439, 19.253], [9.625, 2.512, 22.863], [2.465, 0.972, 19.836], [10.417, 1.109, 16.787], [8.16, 9.507, 24.255], [9.63, 9.513, 22.866], [4.377, 2.507, 22.866], [1.749, 9.614, 20.51], [5.688, 4.3, 21.124], [6.904, 6.01, 22.67], [9.628, 6.01, 22.86], [3.721, 8.972, 20.151], [6.58, 2.569, 20.492], [2.875, 6.121, 19.818], [1.103, 6.02, 20.486], [8.159, 2.51, 24.256], [4.379, 9.506, 22.863], [6.905, 9.504, 22.672], [6.869, 4.262, 24.626], [1.618, 7.758, 24.623], [3.602, 1.683, 18.317], [1.655, 6.006, 22.667], [0.209, 2.109, 15.092], [7.065, 10.086, 16.712], [4.379, 6.007, 22.863], [0.243, 0.763, 23.156], [0.319, 0.589, 21.012], [3.92, 4.616, 13.802], [7.953, 4.068, 20.053], [5.648, 9.68, 20.132], [0.851, 2.368, 20.207], [9.31, 7.758, 24.676], [2.891, 0.465, 16.789], [0.246, 7.759, 23.151], [5.497, 7.757, 23.156], [2.91, 6.007, 24.252], [2.909, 2.509, 24.254], [4.059, 7.757, 24.68], [6.925, 5.879, 20.526], [2.91, 9.506, 24.254], [6.902, 2.508, 22.673], [6.866, 0.758, 24.626], [4.278, 7.2, 18.985], [4.308, 2.702, 14.484], [3.339, 9.208, 15.016], [9.297, 5.396, 14.31], [2.369, 5.479, 12.767], [1.816, 6.162, 15.213], [3.726, 8.321, 17.461], [10.332, 7.149, 14.742], [9.658, 2.82, 13.233], [7.584, 7.839, 17.027], [10.243, 7.155, 16.979], [9.801, 2.528, 18.987], [3.398, 1.506, 12.956], [7.914, 3.764, 14.641], [6.178, 8.396, 18.557], [3.814, 5.649, 17.19], [10.21, 3.963, 16.521], [5.724, 5.726, 18.867], [5.978, 4.076, 15.427], [4.0, 3.112, 16.812], [7.441, 0.862, 19.482], [7.486, 3.187, 17.555], [5.439, 0.908, 21.083], [4.958, 0.172, 18.407], [8.536, 1.083, 17.692], [3.691, 7.177, 15.702], [1.769, 4.539, 17.012]]}, "structure_after_r2SCAN": {"cell_angstrom": [10.5, 10.5, 30.0], "elements": "O O O Si O Si Si Si O O O O O O Si O Si Si O O O O O O Si O Si O O Si Si Si O Si O O O Si Si O O O O O O O O Si O O O Si O Si O O O O O O Si O Si O Si O Si O Si O Si O O O O O O O Hf O O O O O O Hf Hf Hf O Hf O Hf O O Hf O O O O O O O O O O Hf O O Hf O O O O Hf O Hf Hf O O O O Hf O Hf O O Hf O O O Hf Hf O O Hf Hf Hf Hf O Hf Hf O O Hf Pa O O In O O Pa O Pa O O O Pa O O O O O O O O O O Pa In Pa", "tags": "10100011111111100111100011000101010111110011101110101110000000100111000011211211212212221111122212121121122211221111222221211221111121222221222111111111111111111111111111", "positions_angstrom": [[5.744, 7.543, 11.514], [4.009, 0.845, 5.915], [8.382, 7.979, 14.961], [4.506, 9.771, 6.03], [3.148, 3.468, 6.382], [2.521, 4.906, 6.979], [3.522, 4.971, 9.91], [9.064, 2.945, 9.442], [4.752, 9.884, 12.333], [9.687, 4.9, 11.512], [0.959, 8.615, 18.521], [10.092, 9.177, 12.413], [2.692, 5.998, 10.78], [8.625, 7.109, 12.294], [1.928, 9.804, 15.39], [4.399, 2.02, 8.275], [7.486, 9.611, 6.221], [4.145, 2.165, 9.88], [3.505, 0.771, 10.391], [5.438, 2.519, 10.788], [7.391, 9.474, 12.163], [7.993, 0.663, 6.08], [10.472, 0.589, 6.465], [8.596, 8.468, 5.807], [5.925, 9.171, 11.521], [7.566, 6.088, 10.21], [9.773, 7.464, 6.363], [3.448, 8.718, 5.319], [9.188, 4.302, 8.492], [3.406, 0.186, 11.897], [3.411, 1.947, 6.978], [8.281, 5.655, 11.601], [0.634, 7.739, 5.474], [-0.078, 8.457, 17.351], [2.069, 1.305, 7.636], [2.183, 9.65, 11.926], [1.246, 7.322, 12.904], [8.706, 8.66, 11.73], [10.392, 3.449, 11.908], [7.826, 2.973, 10.497], [2.666, 6.396, 6.271], [0.243, 10.16, 8.86], [8.86, 8.731, 10.114], [0.694, 8.804, 15.913], [1.366, 3.713, 12.423], [9.349, 5.873, 6.29], [5.892, 9.754, 10.002], [1.039, 8.558, 11.863], [0.809, 8.059, 10.339], [8.902, 1.745, 8.358], [3.162, 3.413, 10.185], [9.834, 4.478, 7.004], [5.112, 5.204, 10.266], [6.67, 3.135, 11.641], [10.321, 2.682, 10.451], [1.863, 9.152, 7.159], [10.144, 7.732, 7.94], [6.03, 9.548, 5.448], [9.42, 3.087, 6.199], [0.948, 4.583, 7.153], [9.185, 1.55, 6.758], [3.348, 5.159, 8.336], [6.003, 6.536, 10.246], [7.209, 9.273, 7.784], [2.166, 7.961, 6.045], [6.416, 2.548, 13.14], [10.253, 8.662, 9.261], [7.137, 4.667, 12.27], [1.078, 0.036, 7.52], [4.611, 9.432, 7.628], [5.838, 8.989, 8.582], [5.655, 7.423, 8.971], [4.788, 0.861, 15.202], [8.356, 1.715, 15.17], [1.234, 3.952, 24.384], [4.918, 2.515, 18.759], [5.413, 7.299, 20.673], [3.673, 0.443, 24.434], [4.748, 9.531, 16.337], [0.114, 3.902, 20.802], [1.269, 2.206, 22.427], [1.165, 0.257, 14.343], [1.233, 0.452, 24.38], [6.486, 7.447, 24.385], [1.701, 2.9, 15.136], [5.111, 3.946, 22.911], [-0.138, 3.949, 22.908], [7.779, 5.695, 24.008], [1.76, 2.818, 18.412], [8.715, 4.35, 18.143], [5.581, 7.622, 15.678], [5.289, 3.926, 17.354], [0.247, 7.553, 20.793], [3.676, 3.945, 24.435], [5.11, 0.444, 22.912], [8.924, 0.448, 24.436], [0.19, 5.046, 18.385], [1.271, 9.197, 22.426], [7.623, 5.382, 16.573], [8.926, 3.947, 24.434], [9.004, 9.166, 17.713], [8.152, 6.123, 19.09], [9.242, 2.2, 22.618], [2.187, 0.687, 19.664], [10.214, 0.807, 16.604], [7.777, 9.195, 24.01], [9.247, 9.2, 22.621], [3.994, 2.195, 22.621], [1.437, 9.328, 20.308], [5.358, 4.0, 20.874], [6.521, 5.698, 22.425], [9.245, 5.698, 22.615], [3.392, 8.657, 19.905], [6.272, 2.239, 20.291], [2.576, 5.838, 19.642], [0.793, 5.735, 20.264], [7.776, 2.197, 24.011], [3.996, 9.194, 22.618], [6.522, 9.192, 22.427], [6.485, 3.949, 24.381], [1.235, 7.446, 24.378], [3.296, 1.351, 18.124], [1.272, 5.694, 22.422], [0.018, 1.792, 14.89], [6.806, 9.832, 16.525], [3.996, 5.695, 22.618], [-0.14, 0.451, 22.911], [-0.014, 0.3, 20.749], [3.689, 5.018, 14.073], [7.604, 3.752, 19.789], [5.302, 9.333, 19.942], [0.554, 2.083, 19.983], [8.927, 7.445, 24.431], [2.635, 0.128, 16.606], [-0.137, 7.446, 22.906], [5.114, 7.444, 22.911], [2.527, 5.694, 24.007], [2.526, 2.196, 24.009], [3.676, 7.444, 24.435], [6.625, 5.561, 20.324], [2.527, 9.194, 24.009], [6.519, 2.195, 22.428], [6.483, 0.446, 24.381], [3.978, 6.883, 18.755], [4.088, 2.582, 14.429], [3.153, 8.885, 14.817], [9.021, 5.263, 14.165], [2.271, 5.476, 12.671], [1.362, 5.925, 15.246], [3.497, 7.949, 17.173], [10.088, 6.993, 14.61], [9.614, 2.706, 13.157], [7.378, 7.596, 16.888], [9.852, 7.002, 16.852], [9.526, 2.31, 18.725], [3.268, 1.456, 12.877], [7.795, 3.663, 14.819], [5.911, 8.14, 18.359], [3.541, 5.326, 17.084], [9.918, 3.65, 16.226], [5.511, 5.488, 18.614], [5.677, 3.861, 15.34], [3.677, 2.843, 16.622], [7.212, 0.703, 19.212], [7.263, 2.985, 17.215], [5.121, 0.592, 20.838], [4.661, -0.143, 18.212], [8.28, 0.847, 17.412], [3.612, 6.726, 15.396], [1.515, 4.255, 16.802]]}, "run_times": ["melt and quench of 2 cells with the learned potential PET-MAD, 64 runs (170 atoms): 4,447 to 6,312 s each on 4 vCPUs (AMD EPYC).", "r²SCAN relaxation, 128 runs (170 atoms): 335 to 3,341 s each on 16 vCPUs (AMD EPYC, Intel Xeon).", "HSE06 single point, 4 runs (170 atoms): 583 to 734 s each on 16 vCPUs (AMD EPYC)."]}